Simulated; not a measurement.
{"title": "Si₂H₆(g) → SiH₃* + SiH₃*, at two neighbouring atoms of a step's edge (bare C and bare C) on otherwise H-covered 4H-SiC(0001) with bilayer steps", "sort": "dissociative adsorption", "process": "epitaxy on 4H-SiC from the vapour, or its doping, pretreatment or contamination", "equation": "Si₂H₆(g) → SiH₃* + SiH₃*", "surface": "H-covered 4H-SiC(0001) with bilayer steps: the face that ends in Si, with a strip of the top bilayer, four zigzag chains wide, that runs along ⟨11-20⟩ and repeats every eight. The slab is two atomic layers thinner between the strips. The site is at the edge that ends in atoms with one dangling bond each. At the other edge, a top atom of Si is bonded to the lower terrace, and one of C bears two H. The terraces are far narrower than an off-axis wafer's, and only one of the polytype's two sorts of bilayer is on top. Each dangling bond bears H, except at the reacting site. The site is two neighbouring atoms of a step's edge (C and C), which are bare. What it costs to uncover a site isn't counted. In the equation, * marks a group on the surface.", "molecules": ["disilane"], "series": [{"series": "dissociative adsorption, as the face changes (reaction: Si₂H₆(g) → SiH₃* + SiH₃*; crystal: 4H-SiC; cover of the other sites: H)", "what_changes": "the face", "here": "(0001) with bilayer steps, at two neighbouring atoms of a step's edge (bare C and bare C)"}, {"series": "dissociative adsorption, as the reaction changes (crystal: 4H-SiC; face: (0001) with bilayer steps; cover of the other sites: H; at two neighbouring atoms of a step's edge (bare C and bare C))", "what_changes": "the reaction", "here": "Si₂H₆(g) → SiH₃* + SiH₃*"}, {"series": "dissociative adsorption, as the site changes (reaction: Si₂H₆(g) → SiH₃* + SiH₃*; crystal: 4H-SiC; face: (0001) with bilayer steps; cover of the other sites: H)", "what_changes": "the site", "here": "at two neighbouring atoms of a step's edge (bare C and bare C)"}], "method": {"slab": "The slab has 6 atomic layers, and was built at the bulk's r²SCAN+rVV10 lattice constants. Its lowest two layers are held, as is the underside's ending of H. The top's reconstruction and cover were chosen, and weren't tested against others. For this record DFT relaxed all but the 96 held atoms of the slab's 222 (Si₈₀C₈₀H₆₂), in a periodic cell of 12.30 by 21.30 Å at 90° (2.62 nm²) that is 22.5 Å high.", "dft": "Plane-wave PAW DFT in our DFT code, with a cutoff of 510 eV (around which the plane waves fade out), the single k-point (0.25, 0.25), Gaussian smearing of 0.02 eV and a dipole correction. Each gas is one molecule in a box, at the same cutoff. Structures were converged on r²SCAN+rVV10's own forces, to 0.03 eV/Å unless a doubt says otherwise, by our optimiser, in which a learned potential only chooses the next point. Each energy is then a single point with a search for lower electronic states, magnetic ones included. The values in HSE06-D3(BJ), rev-vdW-DF2, RPBE and ωB97M-V are such single points on r²SCAN+rVV10's structures, and not those methods' own minima or saddles. RPBE has no dispersion term, so can put a state that dispersion binds, as it does a large adsorbed molecule, far too high.", "search": "Paths were searched with the potential PET-MAD (PET-MAD-S 1.6, learned from r²SCAN without spin), with D3(BJ) added. From 2 choices of reacting atoms it relaxed 240 poses with the bonds half made, tried to climb from 4 of them to saddles, and drove the bonds from 78 other starts, and found 0 paths. A path, or another reaction altogether, may exist.", "zero_point_terms": "They are harmonic, from the vibrations of 18 atoms at and around the reacting bonds, with all the others held. Each is for r²SCAN+rVV10's own states, and needn't suit a method whose value is between others."}, "known_errors": ["This sort of step missed our check against measurements. Against 3 measured activation energies of hydrides' and HCl's sticking on Si(001) and Ge(001), with zero-point terms added and the lowest of our mechanisms for each, r²SCAN+rVV10 was off by 0.33 eV on average (98% of their mean size), and too low in each. On the same structures the error was 0.26 eV (77%) in HSE06-D3(BJ), 0.21 eV (62%) in rev-vdW-DF2, 0.19 eV (57%) in RPBE. An apparent activation energy of sticking is only a rough measure of the saddle's energy from the gas.", "In 94 random steps of this kind, a second search with two to four times the tries found a path more than 0.1 eV lower, or one with no barrier, in 6, where barriers averaged 1.0 eV. Six slower ones hadn't ended, and neither search can find a mechanism that wasn't among its routes.", "On our structures, mostly of non-metals, VASP's single points repeated 133 of r²SCAN+rVV10's barriers to 0.008 eV on average (1% of their mean size), and 159 reaction energies to 0.012 eV (1%). A finer k-mesh moved such values by under 0.01 eV on average (under 1%), and by 0.17 eV at most.", "Energies are electronic ones, extrapolated to no smearing, with no zero-point, thermal or entropy terms and no spin–orbit coupling. They hold for this slab and coverage, and the slab's size wasn't varied for this case."], "reacting_bonds": {"where_the_product's_search_began": "SiH₃ goes to a surface C atom and SiH₃ to the other", "bonds_to_form": ["Si223–C30", "Si224–C31"], "bonds_to_break": ["Si223–Si224"]}, "outcome": "No path for this step was found, so the barrier is unknown. One search ended thus: “The search with the potential found no path.” The product is the lowest that a separate search with the potential found, relaxed by DFT.", "values": [{"quantity": "barrier", "definition": "No path was found.", "eV": null}, {"quantity": "reaction energy", "definition": "The energy of the surface after the step less that of the reactants apart. It's negative where the step releases energy.", "eV": {"r²SCAN+rVV10": -3.44, "HSE06-D3(BJ)": -4.02, "rev-vdW-DF2": -3.52, "RPBE": -2.21, "ωB97M-V": -4.15}, "agreement": "The slab's 4 methods with dispersion agree on the sign, and span 0.71 eV, or 21% of r²SCAN+rVV10's value. RPBE, without dispersion, has the same sign as r²SCAN+rVV10.", "zero_point_term_to_add_eV": {"r²SCAN+rVV10": 0.18}}], "states": {"about": "All of these are r²SCAN+rVV10's, unless a key names another method. An atom's number is its place in the cell, and a bonded neighbour is any atom within about 1.3 times the sum of the covalent radii, which at a saddle can be a mere contact. Energies count from the surface before the step, with any arriving gas far away. Stiff vibrations are the harmonic ones above 1300 cm⁻¹, of the atoms around the reacting bonds alone. Bader's charges are left out where their basins were doubtful, and on a slab with covalent bonds between like atoms, where their signs can mislead. Löwdin's are on another scale, and are too positive by the electrons that their orbitals miss, as their mean shows. Atoms' moments are Hirshfeld's. A slab's gap and edges are those of the whole thin slab at its k-points, surface states and underside included, so they aren't the material's own. Those points omit Γ, so they can overstate even the slab's gap, and serve only to compare states. Where a molecule has no bound empty level, its LUMO is a state of its box. The dipole is the whole cell's, and is positive where its positive end is on top.", "in_order": [{"state": "the surface before the step", "is": "a minimum", "stiff_vibrations_per_cm": [2179, 2180, 2191], "bonded_neighbours_Å": {"C30": "Si15 1.84, Si14 1.85, Si46 1.85", "C31": "Si15 1.84, Si16 1.85, Si47 1.85"}, "loewdin_charges_e": {"C30": -0.78, "C31": -0.78, "mean of all atoms": 0.04}, "moments_muB": {"cell": 2.0, "C31": 0.61, "C30": 0.61, "Si15": 0.11}, "gap_eV": {"r²SCAN+rVV10": 1.62, "HSE06-D3(BJ)": 2.3}, "band_edges_from_the_vacuum_eV": {"r²SCAN+rVV10": {"highest_filled": -5.94, "lowest_empty": -4.33}, "HSE06-D3(BJ)": {"highest_filled": -6.32, "lowest_empty": -4.02}}, "dipole_e_Å": -2.42}, {"state": "the arriving gas", "is": "a molecule of Si₂H₆", "lengths_Å": {"Si223–Si224": 2.34}, "stiff_vibrations_per_cm": [2209, 2214, 2215, 2216, 2224, 2225], "bonded_neighbours_Å": {"Si223": "H228 1.48, H229 1.48, H230 1.48, Si224 2.34", "Si224": "H227 1.48, H226 1.48, H225 1.48, Si223 2.34"}, "loewdin_charges_e": {"Si223": 0.4, "Si224": 0.4, "mean of all atoms": 0.05}, "homo_lumo_gap_eV": {"r²SCAN+rVV10": 7.19, "HSE06-D3(BJ)": 7.45}}, {"state": "the surface after the step", "is": "a minimum", "energy_eV": -3.44, "lengths_Å": {"Si223–C30": 1.92, "Si224–C31": 1.92, "Si223–Si224": 3.54}, "bonded_neighbours_Å": {"C30": "Si14 1.90, Si15 1.90, Si223 1.92, Si46 1.93", "C31": "Si16 1.90, Si15 1.90, Si224 1.92, Si47 1.92", "Si223": "H229 1.47, H228 1.48, H230 1.48, C30 1.92", "Si224": "H225 1.47, H226 1.48, H227 1.48, C31 1.92"}, "loewdin_charges_e": {"C30": -0.98, "C31": -0.99, "Si223": 0.66, "Si224": 0.66, "mean of all atoms": 0.04}, "gap_eV": {"r²SCAN+rVV10": 3.34, "HSE06-D3(BJ)": 3.96}, "band_edges_from_the_vacuum_eV": {"r²SCAN+rVV10": {"highest_filled": -6.01, "lowest_empty": -2.67}, "HSE06-D3(BJ)": {"highest_filled": -6.39, "lowest_empty": -2.43}}, "dipole_e_Å": -2.47}]}, "structures": {"about": "Positions in Å of the reacting groups and the atoms that hold them, with the vacuum along +z. The slab is periodic in its plane, so two bonded atoms may be printed a cell apart. The minima and saddles are r²SCAN+rVV10's.", "the surface before the step": "Si14 3.06 8.78 12.76; Si15 6.15 8.79 12.77; Si16 9.24 8.78 12.76; C30 4.61 9.50 12.06; C31 7.69 9.50 12.06; Si46 4.61 9.75 10.23; Si47 7.69 9.75 10.23", "the surface after the step": "Si14 3.05 8.72 12.75; Si15 6.15 8.75 12.78; Si16 9.24 8.73 12.75; C30 4.60 9.69 12.23; C31 7.70 9.70 12.22; Si46 4.61 9.78 10.31; Si47 7.69 9.78 10.30; Si223 4.37 11.09 13.52; Si224 7.92 11.13 13.47; H225 7.42 12.46 13.10; H226 7.24 10.71 14.72; H227 9.35 11.30 13.83; H228 4.84 10.55 14.82; H229 5.07 12.36 13.27; H230 2.94 11.42 13.72"}, "run_times": ["relaxations with the learned potential PET-MAD and D3(BJ) (222 atoms): 36 s on 8 vCPUs (Intel Xeon).", "r²SCAN+rVV10 relaxation in our DFT code, with the learned potential PET-MAD choosing the steps, 6 runs (222 to 230 atoms): 77 to 353 s each on 16 vCPUs (AMD EPYC).", "r²SCAN+rVV10 single point in our DFT code, with a search for lower electronic states, 6 runs (222 to 230 atoms): 260 to 488 s each on 16 vCPUs (AMD EPYC).", "search for the step's paths with the learned potential PET-MAD and D3(BJ), 2 runs (230 atoms): 10,149 to 35,943 s each on 16 vCPUs (AMD EPYC, Intel Xeon).", "search for the lowest product with the learned potential PET-MAD and D3(BJ) (230 atoms): 622 s on 16 vCPUs (AMD EPYC).", "r²SCAN+rVV10 relaxation of a molecule in our DFT code, with the learned potential PET-MAD choosing the steps (8 atoms): 16 s on 8 vCPUs (AMD EPYC).", "r²SCAN+rVV10 single point of a molecule in our DFT code, with a search for lower electronic states (8 atoms): 25 s on 8 vCPUs (AMD EPYC).", "rev-vdW-DF2 single point of a molecule in our DFT code, with a search for lower electronic states (8 atoms): 11 s on 8 vCPUs (AMD EPYC).", "RPBE single point of a molecule in our DFT code, with a search for lower electronic states (8 atoms): 6 s on 8 vCPUs (AMD EPYC).", "HSE06-D3(BJ) single point of a molecule in our DFT code, with a search for lower electronic states (8 atoms): 13 s on 8 vCPUs (AMD EPYC).", "ωB97M-V single point of a molecule in our DFT code, with a search for lower electronic states (8 atoms): 54 s on 8 vCPUs (AMD EPYC).", "rev-vdW-DF2 single point in our DFT code, with a search for lower electronic states, 2 runs (222 to 230 atoms): 130 to 195 s each on 16 vCPUs (AMD EPYC).", "RPBE single point in our DFT code, with a search for lower electronic states, 2 runs (222 to 230 atoms): 108 to 178 s each on 16 vCPUs (AMD EPYC).", "HSE06-D3(BJ) single point in our DFT code, with a search for lower electronic states, 2 runs (222 to 230 atoms): 29 to 53 s each on one H200.", "ωB97M-V single point in our DFT code, with a search for lower electronic states, 2 runs (222 to 230 atoms): 74 to 100 s each on one H200.", "r²SCAN+rVV10 force constants by finite differences in our DFT code, 2 runs (222 to 230 atoms): 1,805 to 2,128 s each on 16 vCPUs (AMD EPYC).", "r²SCAN+rVV10 force constants by finite differences in our DFT code (8 atoms): 80 s on 8 vCPUs (AMD EPYC)."]}